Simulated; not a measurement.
{"formula": "Sc11Nb3O24", "space_group": "P1", "property": "Seebeck coefficient against doping and temperature", "of": {"carriers": "electrons"}, "method": {"name": "Boltzmann equation at a constant relaxation time, on HSE06's bands with spin–orbit coupling, as our own script fitted them to its levels and r²SCAN's", "program": "The DFT code and BoltzTraP2 26.3.1", "known_error": "In our only tests with gaps over 1 eV in r²SCAN, on three oxides and TiCoSb, whose gaps reach 2.2 eV, it fell short of all 14 measured coefficients, typically by a third."}, "notes": ["BoltzTraP2 interpolated the bands from 104 k-points that symmetry leaves distinct, and misses further points near the edges by about 3 meV.", "Each mass is that of one parabolic band with as many electrons and the same conductivity or Seebeck coefficient.", "The values without an axis are for grains of all orientations side by side. In so low a symmetry the axes are the conductivity's principal ones, which are found anew at each doping and temperature.", "While one sign of carrier conducts, the coefficient depends on how the relaxation time changes with energy, and not on its length. The second set of values has scattering in proportion to the density of states, which in doped crystals missed measurements by more, nearly always falling short, and sometimes had the wrong sign.", "The highest power factor is sought among the dopings of 10¹⁷ to 10²¹ per cm³ that give the coefficient the carriers' own sign, and leave the Fermi level within 0.5 eV of the gap.", "Doping only moves the Fermi level in the static crystal's bands, which is crude at 10²¹ per cm³. Phonon drag and polarons are left out, and whether the crystal can be so doped or so heated isn't calculated.", "The remaining notes are on the crystal's structure and ground state.", "In a wide-gap oxide of Ti, V, Nb, Ta, Mo or W, the gap in r²SCAN is typically 0 to 15% below the measured edge of absorption, by our tests."], "caution": "Some of these results are doubtful; see the notes after them.", "structure": {"cell": {"a": 7.866, "b": 7.887, "c": 7.921, "alpha": 71.33, "beta": 72.25, "gamma": 72.31}, "sites": [["Sc", "1a", 0, 0, 0], ["Sc", "1a", 0.02, 0.7955, 0.6767], ["Sc", "1a", 0.1776, 0.3567, 0.8835], ["Sc", "1a", 0.2123, 0.1602, 0.5556], ["Sc", "1a", 0.3159, 0.971, 0.2177], ["Sc", "1a", 0.4994, 0.4954, 0.4864], ["Sc", "1a", 0.5347, 0.2833, 0.176], ["Sc", "1a", 0.6789, 0.8613, 0.3817], ["Sc", "1a", 0.7099, 0.6495, 0.0634], ["Sc", "1a", 0.8231, 0.4649, 0.7112], ["Sc", "1a", 0.8914, 0.1789, 0.3511], ["Nb", "1a", 0.0995, 0.5815, 0.2858], ["Nb", "1a", 0.3928, 0.6759, 0.8419], ["Nb", "1a", 0.6062, 0.0791, 0.7762], ["O", "1a", 0.0194, 0.2416, 0.7842], ["O", "1a", 0.0208, 0.3498, 0.4033], ["O", "1a", 0.0982, 0.1642, 0.1095], ["O", "1a", 0.1123, 0.9897, 0.4583], ["O", "1a", 0.1904, 0.8041, 0.1544], ["O", "1a", 0.2032, 0.8935, 0.7818], ["O", "1a", 0.2502, 0.5063, 0.0333], ["O", "1a", 0.2794, 0.5882, 0.6887], ["O", "1a", 0.3298, 0.4332, 0.3643], ["O", "1a", 0.3787, 0.2137, 0.6912], ["O", "1a", 0.4371, 0.0641, 0.3713], ["O", "1a", 0.4749, 0.1511, 0.0073], ["O", "1a", 0.52, 0.7443, 0.285], ["O", "1a", 0.5157, 0.8382, 0.8952], ["O", "1a", 0.588, 0.6626, 0.6169], ["O", "1a", 0.6056, 0.4887, 0.9466], ["O", "1a", 0.6918, 0.3027, 0.6441], ["O", "1a", 0.6911, 0.4024, 0.2686], ["O", "1a", 0.742, 0.9841, 0.5552], ["O", "1a", 0.7774, 0.0793, 0.1919], ["O", "1a", 0.8303, 0.9384, 0.8685], ["O", "1a", 0.8809, 0.7072, 0.1903], ["O", "1a", 0.9333, 0.5636, 0.8676], ["O", "1a", 0.9698, 0.6586, 0.5079]], "relaxed_in": "r²SCAN", "starting_structure": "a calculated one from the Materials Project"}, "values": {"net_doping_per_cm3": [1e+18, 1e+19, 1e+20, 1e+21], "seebeck_coefficient_microvolt_per_K": {"300 K": [-704, -506, -309, -117], "600 K": [-758, -560, -361, -160], "900 K": [-778, -580, -381, -178]}, "seebeck_coefficient_with_scattering_by_density_of_states_microvolt_per_K": {"300 K": [-639, -441, -245, -71], "600 K": [-727, -529, -331, -138], "900 K": [-763, -565, -367, -168]}, "seebeck_coefficient_by_axis_microvolt_per_K": {"best conducting": {"300 K": [-705, -506, -308, -110], "600 K": [-749, -550, -351, -149], "900 K": [-771, -572, -373, -171]}, "second": {"300 K": [-694, -496, -299, -115], "600 K": [-755, -557, -358, -168], "900 K": [-788, -590, -392, -192]}, "third": {"300 K": [-716, -518, -322, -140], "600 K": [-781, -583, -384, -176], "900 K": [-781, -583, -383, -176]}}, "conductivity_over_relaxation_time_1e18_per_ohm_m_s": {"300 K": [0.0025, 0.025, 0.24, 1.8], "600 K": [0.0013, 0.013, 0.13, 1.1], "900 K": [0.00089, 0.0089, 0.087, 0.77]}, "conductivity_over_relaxation_time_by_axis_1e18_per_ohm_m_s": {"best conducting": {"300 K": [0.004, 0.04, 0.39, 3.0], "600 K": [0.002, 0.02, 0.2, 1.6], "900 K": [0.0013, 0.013, 0.13, 1.1]}, "second": {"300 K": [0.0021, 0.02, 0.2, 1.4], "600 K": [0.001, 0.01, 0.1, 0.85], "900 K": [0.0007, 0.007, 0.069, 0.63]}, "third": {"300 K": [0.0015, 0.015, 0.14, 1.1], "600 K": [0.00091, 0.0091, 0.089, 0.79], "900 K": [0.00066, 0.0066, 0.065, 0.57]}}, "fermi_level_above_the_conduction_band_bottom_eV": {"300 K": [-0.16, -0.1, -0.04, 0.03], "600 K": [-0.38, -0.26, -0.14, -0.01], "900 K": [-0.61, -0.43, -0.25, -0.06]}, "conductivity_mass_in_electron_masses": {"300 K": [11, 11, 12, 16], "600 K": [22, 22, 22, 26], "900 K": [32, 32, 32, 37]}, "seebeck_mass_in_electron_masses": {"300 K": [5.1, 5.1, 5.1, 4.4], "600 K": [3.9, 3.9, 3.8, 3.4], "900 K": [3.0, 3.0, 3.0, 2.6]}, "highest_power_factor_over_relaxation_time_1e10_W_per_m_K2_s": {"300 K": 3.2, "600 K": 3.0, "900 K": 2.5}, "doping_at_that_power_factor_per_cm3": {"300 K": 4e+20, "600 K": 6e+20, "900 K": 8e+20}, "seebeck_coefficient_at_that_power_factor_microvolt_per_K": {"300 K": -190, "600 K": -201, "900 K": -202}, "gap_of_these_bands_eV": 4.8}, "ground_state": {"method": "r²SCAN", "program": "dft", "energy_above_hull_meV_per_atom": 8, "magnetic_order": "none"}, "notes_on_the_results": {"notes": ["The electrons are so heavy that they may hop rather than move in bands, which the calculation assumes.", "The bands are r²SCAN's, corrected by a fit to HSE06's own levels at 37 k-points. Near the edges the fit misses a point that is left out of it by about 3 meV, on average.", "The bands have a gap of 4.80 eV, against a gap of 3.72 eV in r²SCAN with spin–orbit coupling.", "Within 0.3 eV of their bottom, the conduction bands have minima at the zone-boundary point k = (0.5, 0, 0.5) (one valley) and at Γ (one valley, 0.10 eV higher). Here k is in the reciprocal axes of the conventional cell. Valleys with a barrier of under 15 meV between them count as one."]}, "run_times": {"this_property": ["r²SCAN+SOC single point with band energies, 7 runs (38 atoms, 3×3×3 k-mesh): from 1.7 min (bands at 7 k-points) to 3.5 min (bands at 26 k-points) on 16 vCPUs (Intel Xeon), summing to 17 min.", "Gaussian-process model of a hybrid's correction to the bands, 3 runs: 1 to 2 s each on 4 vCPUs (Intel Xeon), summing to 5 s.", "HSE06+SOC single point with band energies, 5 runs (38 atoms, 12 k-points, bands at 6 k-points, light settings): 4.6 to 10 min each on 32 vCPUs (Intel Xeon), summing to 39 min.", "BoltzTraP2, band interpolation and Boltzmann transport (38 atoms, 60 bands, 104 irreducible k-points): 14 s on 4 vCPUs (Intel Xeon).", "BoltzTraP2, band interpolation and search for valleys (38 atoms, 60 bands, 104 irreducible k-points): 3 s on 4 vCPUs (Intel Xeon).", "Together these used 25 vCPU-hours."]}}